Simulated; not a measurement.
{"formula": "MgZnAl2", "space_group": "I-4m2", "property": "relaxed structure and formation energy", "method": {"name": "r²SCAN", "program": "dft", "known_error": "On alloys and other crystals with few anions or none in our tests, it missed measured formation enthalpies by 0.05 eV per atom and volumes by 1.5% on average. Its competing phases and elements may have used any of our builds. Put on one zero, their energies agreed within 0.13 meV per atom in nine of ten, but about one magnetic run in fifty ended in another state."}, "notes": ["A learned potential took the relaxation's first steps, and DFT finished it. No distortion of lower symmetry was looked for, except any that an order of spins or orbitals brings, so the crystal may be unstable against one.", "The hull is built from a list of measured and predicted phases of these elements, in the same method. Most of those were relaxed by a learned potential and then loosely by DFT, which in a few left the potential's cell as it was.", "The states at the Fermi level are averaged over about 0.1 eV.", "A label such as Al1 counts that element's sites, in the structure's order.", "The formation energy is relative to hcp Mg, hcp Zn and fcc Al.", "Our list of phases has no other structure of this formula, so none was compared."], "structure": {"cell": {"a": 4.097, "c": 8.063}, "sites": [["Mg", "2a", 0, 0, 0], ["Zn", "2c", 0, 0.5, 0.25], ["Al", "2b", 0, 0, 0.5], ["Al", "2d", 0, 0.5, 0.75]], "relaxed_in": "r²SCAN", "before_relaxation": {"source": "a calculated one from the Alexandria database", "space_group": "I-4m2", "cell": {"a": 4.129, "c": 8.194}, "sites": [["Mg", "2a", 0, 0, 0], ["Zn", "2c", 0, 0.5, 0.25], ["Al", "2b", 0, 0, 0.5], ["Al", "2d", 0, 0.5, 0.75]]}}, "values": {"formation_energy_eV_per_atom": 0.024, "energy_above_hull_meV_per_atom": 90, "cohesive_energy_eV_per_atom": 2.57, "band_gap_eV": 0.0, "states_at_fermi_level_per_eV_per_atom": 0.35, "unenhanced_sommerfeld_coefficient_mJ_per_K2_per_mol_of_atoms": 0.83, "density_g_per_cm3": 3.53, "volume_Å3_per_atom": 16.92, "magnetic_order": "none", "dimensions_of_bonding": 3, "is_polar": false, "nearest_neighbours_Å": {"Mg–Al": 2.87, "Mg–Zn": 2.87, "Zn–Al": 2.87}, "neighbours": {"Mg": "4 Zn at 2.87 Å and 8 Al (4 at 2.87 and 4 at 2.90 Å) [cuboctahedron]", "Zn": "4 Mg at 2.87 Å and 8 Al (4 at 2.87 and 4 at 2.90 Å) [cuboctahedron]", "Al1": "4 Zn at 2.87 Å, 4 Al at 2.87 Å and 4 Mg at 2.90 Å [cuboctahedron]", "Al2": "4 Mg at 2.87 Å, 4 Al at 2.87 Å and 4 Zn at 2.90 Å [cuboctahedron]"}, "lowest_mixture_of_other_formulas": [{"formula": "MgAl2", "space_group": "P6_3/mmc", "share_of_atoms": 0.375, "formation_energy_eV_per_atom": -0.012, "structure_is_from": "the Materials Project"}, {"formula": "MgZn2", "space_group": "P6_3/mmc", "share_of_atoms": 0.375, "formation_energy_eV_per_atom": -0.165, "structure_is_from": "the Materials Project"}, {"formula": "Al", "share_of_atoms": 0.25}], "energy_above_that_mixture_meV_per_atom": 90}, "notes_on_the_results": {"notes": ["No moments survive from a start with parallel spins."]}, "run_times": {"relaxation_and_ground_state": ["The learned potential PET-MAD, first guess at the structure, which DFT may not use (4 atoms): 10 s on 4 vCPUs (Intel Xeon).", "r²SCAN single point, 3 runs (4 atoms): from 4 s (432 k-points, light settings) to 10 s (128 k-points, spin-polarised) on 4 vCPUs (Intel Xeon), summing to 20 s.", "r²SCAN relaxation (4 atoms, 600 k-points, 4 steps): 16 s on 4 vCPUs (Intel Xeon).", "r²SCAN relaxation (4 atoms, 3,456 k-points, 5 steps): 16 s on 16 vCPUs (Intel Xeon).", "r²SCAN single point with band energies (4 atoms, 800 k-points, bands at 278 k-points): 23 s on 4 vCPUs (Intel Xeon).", "Together these used 8.9 vCPU-minutes."]}}